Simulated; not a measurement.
{"formula": "BaLaPt2Zn2", "space_group": "P-3m1", "property": "electric field gradients and quadrupole couplings", "method": {"name": "r²SCAN", "program": "dft", "known_error": "These runs use's own PAW data, which differ from the ground state's."}, "notes": ["The gradients are for atoms at rest. Vzz is the tensor's principal value of largest size. A coupling is the size of eQVzz/h, for the isotope's tabulated quadrupole moment Q (Stone, IAEA, INDC(NDS)-0833, 2021).", "Spin–orbit coupling is left out, which can move the gradients at and beside Pt. In our tests it moved some heavy elements' by next to nothing, and Bi's in Bi₂Se₃ by over half.", "We haven't compared a gradient at Pt with measurement, so the known error doesn't cover it."], "caution": "Some of these results are doubtful; see the notes after them.", "values": {"sites": {"Ba": {"Vzz_1e21_V_per_m2": -10.7, "asymmetry": 0.0, "isotope": "137Ba", "quadrupole_coupling_size_MHz": 61.1, "highest_NQR_line_MHz": 30.5}, "La": {"Vzz_1e21_V_per_m2": -0.71, "asymmetry": 0.0, "isotope": "139La", "quadrupole_coupling_size_MHz": 3.54, "highest_NQR_line_MHz": 0.758}, "Pt": {"Vzz_1e21_V_per_m2": 20.9, "asymmetry": 0.0, "Vzz_axis": "along c"}, "Zn": {"Vzz_1e21_V_per_m2": 9.28, "asymmetry": 0.0, "isotope": "67Zn", "quadrupole_coupling_size_MHz": 27.4, "highest_NQR_line_MHz": 8.21}}}, "structure": {"cell": {"a": 4.461, "c": 8.465}, "sites": [["Ba", "1a", 0, 0, 0], ["La", "1b", 0, 0, 0.5], ["Pt", "2d", "1/3", "2/3", 0.2879], ["Zn", "2d", "1/3", "2/3", 0.7275]], "relaxed_in": "r²SCAN", "starting_structure": "a calculated one from the Alexandria database"}, "ground_state": {"method": "r²SCAN", "program": "dft", "energy_above_hull_meV_per_atom": 2, "magnetic_order": "none"}, "notes_on_the_results": {"notes": ["By Löwdin's projections in the DFT code, Pt's d orbitals hold 9.22 electrons, and dxy + dx²−y² − (dxz + dyz)/2 − dz² is −0.02, with z along the axis of Vzz. These counts move charge from anions to cations, so they compare only between sites with like neighbours, and to about 0.03 electron. A positive imbalance makes Vzz more positive, but uneven p orbitals, which aren't counted, often outweigh it.", "The gradient at Pt is what is left of large parts that cancel.", "At Ba, La and Zn, a coarser mesh of k-points may change the gradient by up to a quarter, or by 0.04 × 10²¹ V/m² where it is small."]}, "run_times": {"this_property": ["r²SCAN single point with electric field gradients (6 atoms, 3,087 k-points): 66 s on 4 vCPUs (Intel Xeon).", "r²SCAN single point with electric field gradients on a coarser k-mesh as a check (6 atoms, 1,568 k-points): 50 s on 4 vCPUs (Intel Xeon).", "r²SCAN single point (6 atoms, 726 k-points): 15 s on 4 vCPUs (AMD EPYC).", "Together these used 8.7 vCPU-minutes."]}}